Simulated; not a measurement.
{"formula": "La5Si2B8", "space_group": "P4/mbm", "property": "relaxed structure and formation energy", "method": {"name": "r²SCAN", "program": "dft", "known_error": "On alloys and other crystals with few anions or none in our tests, it missed measured formation enthalpies by 0.05 eV per atom and volumes by 1.5% on average. Its competing phases and elements may have used any of our builds. Put on one zero, their energies agreed within 0.13 meV per atom in nine of ten, but about one magnetic run in fifty ended in another state."}, "notes": ["A learned potential took the relaxation's first steps, and DFT finished it. No distortion of lower symmetry was looked for, except any that an order of spins or orbitals brings, so the crystal may be unstable against one.", "The hull is built from a list of measured and predicted phases of these elements, in the same method. Most of those were relaxed by a learned potential and then loosely by DFT, which in a few left the potential's cell as it was.", "The states at the Fermi level are averaged over about 0.1 eV.", "A label such as La1 counts that element's sites, in the structure's order.", "Our list of phases has no other structure of this formula, so none was compared."], "values": {"formation_energy_eV_per_atom": -0.6, "energy_above_hull_meV_per_atom": 54, "cohesive_energy_eV_per_atom": 5.83, "band_gap_eV": 0.0, "states_at_fermi_level_per_eV_per_atom": 0.36, "unenhanced_sommerfeld_coefficient_mJ_per_K2_per_mol_of_atoms": 0.84, "density_g_per_cm3": 5.55, "volume_Å3_per_atom": 16.71, "magnetic_order": "none", "dimensions_of_bonding": 3, "is_polar": false, "nearest_neighbours_Å": {"B–B": 1.81, "Si–Si": 2.32, "La–B": 2.81, "La–Si": 3.03}, "neighbours": {"La1": "4 Si at 3.03 Å, 2 B at 3.21 Å and 8 La at 3.72 Å", "La2": "9 B at 2.81 to 3.11 Å, 3 Si at 3.35 Å and 8 La at 3.72 to 3.97 Å", "Si": "1 Si at 2.32 Å and 8 La (2 at 3.03 and 6 at 3.35 Å)", "B1": "4 B at 1.83 Å and 5 La (4 at 2.83 and 1 at 3.21 Å)", "B2": "3 B (2 at 1.81 and 1 at 1.97 Å) and 6 La (4 at 2.91 and 2 at 3.11 Å)", "B3": "5 B (1 at 1.81, 2 at 1.83 and 2 at 1.84 Å) and 4 La (2 at 2.81 and 2 at 2.89 Å)"}, "lowest_mixture_of_other_formulas": [{"formula": "LaB4", "space_group": "P4/mbm", "share_of_atoms": 0.667, "formation_energy_eV_per_atom": -0.623, "structure_is_from": "the Materials Project"}, {"formula": "La5Si3", "space_group": "I4/mcm", "share_of_atoms": 0.178, "formation_energy_eV_per_atom": -0.676, "structure_is_from": "the Materials Project"}, {"formula": "La4Si3", "space_group": "I-43d", "share_of_atoms": 0.156, "formation_energy_eV_per_atom": -0.762, "structure_is_by_analogy": true}], "energy_above_that_mixture_meV_per_atom": 54}, "structure": {"cell": {"a": 7.468, "c": 8.986}, "sites": [["La", "2a", 0, 0, 0], ["La", "8k", 0.1795, 0.6795, 0.2794], ["Si", "4g", 0.3902, 0.8902, 0], ["B", "4e", 0, 0, 0.3572], ["B", "4h", 0.4068, 0.9068, 0.5], ["B", "8j", 0.0394, 0.1698, 0.5]], "relaxed_in": "r²SCAN", "before_relaxation": {"source": "a guess, made by putting other elements into another crystal's structure, and relaxing or resizing it with learned potentials", "space_group": "P4/mbm", "cell": {"a": 7.456, "c": 8.927}, "sites": [["La", "2a", 0, 0, 0], ["La", "8k", 0.1813, 0.6813, 0.2776], ["Si", "4g", 0.3888, 0.8888, 0], ["B", "4e", 0, 0, 0.3567], ["B", "4h", 0.4062, 0.9062, 0.5], ["B", "8j", 0.0387, 0.1695, 0.5]]}}, "notes_on_the_results": {"notes": ["The formation energy is relative to double hcp La, diamond Si and α-rhombohedral B.", "The relaxed crystal is itself among the listed phases, one built by analogy with a form of Tb₅Si₂B₈.", "No lower state came from starting with parallel spins."]}, "run_times": {"relaxation_and_ground_state": ["The learned potential PET-MAD, first guess at the structure, which DFT may not use (30 atoms): 18 s on 4 vCPUs (AMD EPYC).", "r²SCAN single point, 2 runs (30 atoms): 22 s (64 k-points, light settings) and 29 s (3×3×3 k-mesh, spin-polarised) on 4 vCPUs.", "r²SCAN single point, 3 runs (30 atoms): from 10 s (64 k-points, spin-polarised, light settings) to 15 s (192 k-points) on 16 vCPUs (AMD EPYC), summing to 39 s.", "r²SCAN relaxation (30 atoms, 5×5×5 k-mesh, 6 steps): 17 s on 16 vCPUs (AMD EPYC).", "r²SCAN single point with band energies (30 atoms, 96 k-points, bands at 78 k-points): 37 s on 16 vCPUs (AMD EPYC).", "Together these used 29 vCPU-minutes."]}}